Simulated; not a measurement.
{"formula": "PbO2", "space_group": "P4_2/mnm", "property": "thermal expansion", "method": {"name": "the quasi-harmonic approximation to first order (Grüneisen's relation), by finite displacements in r²SCAN", "program": "The DFT code for the forces and stresses, with our own scripts for the phonons and their sums", "known_error": "In our test of r²SCAN on 24 metals, mostly elements, the mean coefficient near 300 K was typically 10% from the measured one, and nine in ten were within 27%, while along an axis r²SCAN and PBEsol differed by up to 7 × 10⁻⁶/K in seven metals, and by 17 in a layered one."}, "notes": ["The phonons are frozen waves at 9 special wavevectors, in supercells of up to 24 atoms, with the crystal pulled and pushed by up to 0.8%.", "The modes and the stiffness are kept as at 0 K, so above 300 K a real crystal's coefficient usually rises further than these do.", "The full quasi-harmonic approximation, which lets the crystal soften as it swells and here, as a simplification, takes each frequency as a straight line in the strain, is no surer than the first order.", "The listed modes are at the volume of 0 K, and their Grüneisen parameters are for pressure from all sides. A single mode's is less sure than a group's, above all at a low frequency.", "In a metal the axes are much less sure than their mean.", "Left out are defects, melting and other changes of phase, and any anharmonicity beyond the modes' shift with strain.", "A mean coefficient is over the directions, and at one temperature unless a range is named. The bulk moduli are Reuss's bound. Those at 0 and 300 K are the static lattice's at those temperatures' volumes, so they have only the softening that comes from swelling. The modes are grouped by frequency, and their Grüneisen parameters are weighted by heat capacity. Those, the thermal pressures and any compliances are at the volume of 0 K with zero-point motion, and the mean coefficient is the thermal pressure over three times the modulus there.", "Wavevectors q are in the reciprocal axes of the conventional cell.", "The vibrations are calculated without spin–orbit coupling, which can shift them with such heavy atoms."], "caution": "The crystal's structure or ground state is in some doubt; see the notes after the results.", "values": {"mean_linear_expansion_at_300_K_1e-6_per_K": 4.3, "expansion_by_axis_at_300_K_1e-6_per_K": {"a": 3.1, "b": 3.1, "c": 6.8}, "thermal_pressure_by_axis_at_300_K_MPa_per_K": {"a": 1.6, "b": 1.6, "c": 2.6}, "compliances_at_0_K_per_TPa": {"S11 + S12": 6.6, "S13": -2.99, "S33": 6.41}, "mean_linear_expansion_by_temperature_1e-6_per_K": {"100 K": 0.7, "200 K": 2.9, "300 K": 4.3, "400 K": 5.1, "500 K": 5.5, "700 K": 6.0, "1000 K": 6.2, "1300 K": 6.4}, "mean_linear_expansion_from_300_to_1000_K_1e-6_per_K": 5.7, "fully_quasi_harmonic_expansion_at_300_K_1e-6_per_K": 4.4, "mean_gruneisen_parameter_at_300_K": 0.71, "mean_frequency_by_third_of_the_modes_cm-1": {"lowest": 104, "middle": 260, "highest": 517}, "gruneisen_parameter_by_third_of_the_modes": {"lowest": 0.0, "middle": 0.8, "highest": 1.7}, "part_of_mean_expansion_by_third_of_the_modes_1e-6_per_K": {"lowest": -0.1, "middle": 1.8, "highest": 2.6}, "thermal_pressure_at_300_K_MPa_per_K": 1.7, "zero_point_swelling_percent_of_volume": 0.62, "volume_at_300_K_Å3_per_atom": 14.21, "density_at_300_K_g_per_cm3": 9.31, "static_bulk_modulus_GPa": 135, "bulk_modulus_at_0_K_GPa": 131, "bulk_modulus_at_300_K_GPa": 130, "heat_capacity_at_constant_pressure_at_300_K_J_per_K_mol_atoms": 20.6, "specific_heat_at_300_K_J_per_g_K": 0.258, "calculated_wavevectors": [{"at": "q = (1/4, 0, 0)", "percent_of_zone": 6.2, "modes_as_cm-1_and_gruneisen_parameter": [[37, 1.4], [63, 1.4], [66, 2.4], [83, -7.5], [85, 0.4], [147, -1.3], [163, 1.5], [168, 1.7], [221, 0.52], [270, 0.64], [353, 1.7], [362, 1.85], [402, 1.39], [458, 1.39], [478, 2.14], [483, 2.26], [581, 2.29], [630, 1.84]]}, {"at": "q = (1/4, 1/4, 0)", "percent_of_zone": 12.5, "modes_as_cm-1_and_gruneisen_parameter": [[32, -1.5], [50, 1.1], [82, 0.5], [103, -4.2], [115, 2.0], [128, 1.6], [156, -1.3], [179, 1.59], [225, 0.61], [263, 0.78], [352, 1.76], [368, 1.86], [409, 1.35], [451, 1.38], [479, 2.11], [490, 2.32], [598, 2.03], [630, 1.88]]}, {"at": "q = (1/2, 1/4, 0)", "percent_of_zone": 6.2, "modes_as_cm-1_and_gruneisen_parameter": [[70, 0.7], [70, 0.7], [77, 1.1], [77, 1.1], [134, -0.6], [134, -0.6], [165, 0.4], [165, 0.4], [245, 0.93], [245, 0.93], [361, 1.81], [361, 1.81], [431, 1.37], [431, 1.37], [485, 2.2], [485, 2.2], [620, 1.9], [620, 1.9]]}, {"at": "q = (1/4, 0, 1/4)", "percent_of_zone": 12.5, "modes_as_cm-1_and_gruneisen_parameter": [[55, 0.4], [68, 0.9], [112, -2.5], [123, 0.8], [129, 0.3], [151, 1.6], [161, -0.7], [169, 1.3], [186, -0.23], [244, 0.46], [396, 1.79], [424, 1.22], [429, 1.3], [439, 1.92], [505, 1.73], [529, 1.71], [570, 1.96], [617, 1.82]]}, {"at": "q = (1/4, 1/4, 1/4)", "percent_of_zone": 25.0, "modes_as_cm-1_and_gruneisen_parameter": [[50, -1.2], [88, 1.2], [99, 1.2], [120, -2.3], [143, 1.0], [148, 0.1], [166, 1.2], [167, 0.1], [194, -0.18], [234, 0.57], [376, 1.81], [419, 1.21], [430, 1.18], [468, 1.25], [481, 2.49], [521, 1.71], [587, 1.83], [617, 1.83]]}, {"at": "q = (1/2, 1/4, 1/4)", "percent_of_zone": 12.5, "modes_as_cm-1_and_gruneisen_parameter": [[68, 0.2], [68, 0.2], [118, 0.6], [118, 0.6], [150, -1.0], [150, -1.0], [161, 1.1], [161, 1.1], [213, 0.51], [213, 0.51], [402, 1.6], [402, 1.6], [433, 1.3], [433, 1.3], [503, 1.88], [503, 1.88], [608, 1.8], [608, 1.8]]}, {"at": "q = (1/4, 0, 1/2)", "percent_of_zone": 6.2, "modes_as_cm-1_and_gruneisen_parameter": [[70, -1.2], [70, -1.2], [108, 1.8], [108, 1.8], [172, -0.77], [172, -0.77], [189, -0.2], [189, -0.2], [202, 1.0], [202, 1.0], [412, 2.16], [412, 2.16], [462, 1.06], [462, 1.06], [525, 1.6], [525, 1.6], [587, 1.78], [587, 1.78]]}, {"at": "q = (1/4, 1/4, 1/2)", "percent_of_zone": 12.5, "modes_as_cm-1_and_gruneisen_parameter": [[62, -2.2], [71, -0.6], [98, 1.6], [123, 2.0], [161, -1.1], [176, -0.41], [180, -0.75], [194, -0.33], [195, 0.77], [209, 1.23], [363, 2.09], [444, 1.02], [466, 1.0], [470, 2.72], [487, 1.13], [529, 1.64], [592, 1.66], [594, 1.83]]}, {"at": "q = (1/2, 1/4, 1/2)", "percent_of_zone": 6.2, "modes_as_cm-1_and_gruneisen_parameter": [[62, -1.7], [62, -1.7], [113, 1.8], [113, 1.8], [160, -1.1], [160, -1.1], [186, -0.61], [186, -0.61], [206, 1.07], [206, 1.07], [387, 1.82], [387, 1.82], [466, 1.12], [466, 1.12], [510, 1.8], [510, 1.8], [596, 1.71], [596, 1.71]]}]}, "measured": ["The measured heat capacity is 20.39 J/(K·mol of atoms), at 298 K (assessed by Robie and Hemingway, U.S. Geological Survey Bulletin 2131, 1995).", "Measured: bulk modulus 170 GPa.", "Measured: density 9.3 g/cm³.", "Measured: density 9.4 g/cm³ (298 K).", "Measured: density 9375 kg/m³ (tetragonal, 293 K).", "Measured: heat capacity 64.6 J/(mol K) (β, tetragonal, 298 K).", "Measured: linear thermal expansion coefficient 7.9 10⁻⁶/K (298 to 366 K).", "Measured: linear thermal expansion coefficient 8.4 10⁻⁶/K (in the basal plane, 300 K).", "Measured: linear thermal expansion coefficient 9.3 10⁻⁶/K (rutile, along c, 298 K).", "Measured: linear thermal expansion coefficient 9.3 10⁻⁶/K (along c, 300 K).", "Measured: volume 13.88 Å³/atom (diffraction)."], "structure": {"cell": {"a": 4.985, "c": 3.405}, "sites": [["Pb", "2a", 0, 0, 0], ["O", "4f", 0.3073, 0.3073, 0]], "relaxed_in": "r²SCAN", "starting_structure": "a measured one from the Crystallography Open Database"}, "ground_state": {"method": "r²SCAN", "program": "dft", "energy_above_hull_meV_per_atom": 0, "magnetic_order": "none"}, "notes_on_the_results": {"notes": ["As a check, a set that samples the zone more coarsely (4 special wavevectors, in supercells of up to 36 atoms) gives a mean coefficient of 4.1 × 10⁻⁶/K and a mean Grüneisen parameter of 0.68. Along an axis the two sets' coefficients differ by up to 0.9 × 10⁻⁶/K. Both sets were chosen by the learned potentials PET-MAD and PET-OMat, which give 5.7 and 1.5 × 10⁻⁶/K for the mean coefficient, on structures that the potentials relaxed and DFT didn't.", "In the coarser set of wavevectors, the Grüneisen parameters of the groups of modes differ by up to 0.42, and their mean frequencies by up to 3%.", "Modes with a negative Grüneisen parameter, which stiffen as the crystal swells, take 1.8 × 10⁻⁶/K from the mean coefficient, which is 29% of what the rest adds. In the coarser set that share is 29%. They lie at 109 cm⁻¹ on average, with 66% of their kinetic energy on O.", "In DFT the crystal has no imaginary mode at the wavevectors that were calculated for these numbers, near the volume that zero-point motion gives it. The electrons are smeared by 0.25 eV, which can hide an instability that comes from states near the Fermi level. The crystal is stable throughout the zone in the learned potentials PET-MAD and PET-OMat, on structures that the potentials relaxed and DFT didn't. But in the learned potential PET-OMAD, which relaxes the structure in place of DFT, the crystal has an imaginary mode of 36i cm⁻¹ at rest or under a slight strain. None of the distortions that DFT tried, frozen in with nothing relaxed, lowers its energy noticeably. If it has a very soft mode after all, so few wavevectors miss what that adds.", "A separate calculation of its harmonic spectrum, by frozen waves, found no imaginary mode at its own wavevectors.", "The remaining notes are on the crystal's structure and ground state.", "The ground state's bands, in r²SCAN, touch or overlap only slightly, and that functional can close a real gap."]}, "run_times": {"this_property": ["The learned potential PET-OMAD, relaxation, and quasi-harmonic phonons in supercells (6-atom unit cell): 82 s on 4 vCPUs (AMD EPYC).", "The learned potential PET-MAD, relaxation, and quasi-harmonic phonons in supercells (6-atom unit cell): 1.9 min on 4 vCPUs (AMD EPYC).", "The learned potential PET-OMat, relaxation, and quasi-harmonic phonons in supercells (6-atom unit cell): 91 s on 4 vCPUs (AMD EPYC).", "The learned potential PET-MAD, search for soft phonons and shears in small supercells, with nothing relaxed (6-atom unit cell, 23 irreducible q-points): 41 s on 4 vCPUs (AMD EPYC).", "The learned potential PET-OMat, search for soft phonons and shears in small supercells, with nothing relaxed (6-atom unit cell, 23 irreducible q-points): 34 s on 4 vCPUs (AMD EPYC).", "r²SCAN single point, 15 runs (6 atoms, 980 k-points): 9 to 14 s each on 4 vCPUs (AMD EPYC), summing to 2.9 min.", "r²SCAN single point, 180 runs: from 8 s (12 atoms, 180 k-points) to 63 s (36 atoms, 72 k-points) on 16 vCPUs (AMD EPYC), summing to 67 min.", "Together these used 18 vCPU-hours."]}}